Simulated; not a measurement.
{"formula": "AgTi(SO4)2", "space_group": "C2/m", "property": "effective masses", "method": {"name": "r²SCAN+U without spin–orbit coupling or phonons, as the bare bands' conductivity masses, averaged over each edge's carriers at 300 K", "program": "The DFT code and BoltzTraP2 26.3.1"}, "notes": ["A carrier's mass is the harmonic mean over directions.", "The distance to the next band is the least at one k-point, among the states within 0.1 eV of the edge.", "The masses are averaged over magnetic domains.", "The moments are held in their order, which a real crystal may have lost at 300 K. Another order, even of nearly the same energy, can halve or double a heavy mass.", "Values are capped at 50 mₑ. A heavier mass is only rough, and the interpolation's noise can make it far too light.", "These masses can depend strongly on the U, and with the same U two codes differed by a quarter in one of our tests. Real carriers in such a crystal may hop as small polarons, which are left out.", "The remaining notes are on the crystal's structure and ground state.", "r²SCAN+U can choose the wrong magnetic order, or give one to a crystal that really has none.", "A U can give moments to a compound with one d electron that really has none, as it does the metal SrVO₃, and VO₂, whose ions really pair."], "caution": "Some of these results are doubtful; see the notes after them.", "structure": {"cell": {"a": 8.233, "b": 5.297, "c": 7.236, "beta": 90.23}, "sites": [["Ag", "2a", 0, 0, 0], ["Ti", "2c", 0, 0, 0.5], ["S", "4i", 0.3528, 0, 0.2815], ["O", "4i", 0.2378, 0, 0.4388], ["O", "4i", 0.2749, 0, 0.1025], ["O", "8j", 0.0413, 0.2718, 0.6989]], "relaxed_in": "r²SCAN+U (U = 1.4 eV on Ti)", "starting_structure": "a calculated one from the Alexandria database"}, "values": {"electron_mass_mₑ": 18, "electron_masses_by_direction_mₑ": {"along a": 9.0, "along b": 19, "along c": "over 50"}, "electron_density_of_states_mass_mₑ": 16, "effective_density_of_conduction_states_at_300_K_per_cm3": 1.7e+21, "distance_to_the_next_conduction_band_of_its_spin_eV": 0.0, "hole_mass_mₑ": 36, "hole_masses_by_direction_mₑ": {"at 4° from the normal to the ab plane": 35, "along b": 36, "at 4° from a": 37}, "hole_density_of_states_mass_mₑ": 17, "effective_density_of_valence_states_at_300_K_per_cm3": 1.8e+21, "distance_to_the_next_valence_band_of_its_spin_eV": 0.76}, "ground_state": {"method": "r²SCAN+U", "program": "dft", "energy_above_hull_meV_per_atom": 16, "magnetic_order": "antiferromagnetic"}, "notes_on_the_results": {"notes": ["Electrons: 8.96 mₑ along a, 18.8 along b and 670 along c, with a harmonic mean of 18.1. Their density-of-states mass, with all bands and valleys, is 16.5 mₑ. At the edge's own wavevector, the next band of its spin lies 0.16 eV higher. Among the states within 0.1 eV of the edge, that vertical distance falls to zero.", "The magnetic cell is twice as large as the crystal's primitive cell. That folds the bands, so the next band can be the same one, brought from another wavevector."], "on_the_method": {"known_error": "We have no test on magnets or on bands as narrow as its electrons' and holes', whose masses depend strongly on the functional and the U, and whose real carriers often hop as small polarons."}}, "run_times": {"this_property": ["r²SCAN+U single point with band energies, 4 runs (24 atoms, 144 k-points, spin-polarised): from 41 s (bands at 85 k-points) to 79 s (bands at 320 k-points) on 16 vCPUs (AMD EPYC), summing to 4.2 min.", "BoltzTraP2, band interpolation and Boltzmann transport (24 atoms, 6 bands, 351 irreducible k-points): 5 s on 4 vCPUs (AMD EPYC).", "Together these used 68 vCPU-minutes."]}}